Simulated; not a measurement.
{"step": "CH3CH(CH3)NCH2* → CH3CH(CH3)NCH* + H*", "face": "CoSi₂(111)", "about": "Part of a network of reactions for the thermal atomic layer deposition of CoSi2 on itself. The slab was cut from the crystal at rev-vdW-DF2's lattice (a = 5.349 Å), and is 10.7 Å thick, with its lowest 50% of atoms held and Si outermost. In rev-vdW-DF2 it had the lowest surface energy of 18 endings of 9 low-index faces that aren't polar, each in its smallest cell, at chemical potentials midway between those of the film's equilibria with its two neighbouring solids. In rev-vdW-DF2's tests of this slab with Cl, CO and an adatom, a finer k-mesh than the energies' moved an energy of adsorption by up to 0.02 eV (1.6%), a wider cell (where the site was the same) by 0.01 eV (1.2%), and more held layers by 0.09 eV (7.5%), where the percentages are of those energies' mean size.", "method": "Plane-wave PAW DFT in our DFT code. rev-vdW-DF2 made the structures and vibrations, from starts that learned potentials proposed, and r²SCAN+rVV10, optB88-vdW and RPBE are single points on those structures. optB88-vdW is close kin to rev-vdW-DF2, so their agreement shows little, and RPBE has no dispersion, so it binds large fragments too weakly. A star marks what is adsorbed. Each fragment is alone in its cell on a clean face, where a film that grows is crowded and rough. Energies are electronic, with no zero-point energy unless they say so. The slab is Co36Si72, with its lowest 54 atoms held, in a cell of 1.12 nm² by 27.5 Å, with a dipole correction. Its k-mesh is 2×2 shifted for structures and 3×3 shifted for energies, which are extrapolated from a Gaussian smearing of 0.2 eV. Each energy had a search for lower electronic states. rev-vdW-DF2's also tested for a magnet, and the other methods have spin only where it found one. Wavenumbers are with the slab held still, so by the reduced mass the stretch of a bond to one of its atoms is too low, by up to about half where that atom is much the lighter. Reactants and products are each at their lowest found, and apart, from runs that aren't among those timed here. Free molecules and solids were relaxed in rev-vdW-DF2 too, in cells and meshes of their own, and each method has one cutoff for them and the slab. Atoms count as bonded within 1.22 times the sum of their covalent radii plus 0.1 Å, and hollows of different stacking aren't told apart.", "search": "The learned potential PET-MAD began 18 scans and 40 guesses with the bonds half made, and refined the lowest, which it also tried at 24 other places. Another learned potential climbed from 32 copies of the lowest tops. DFT tried 4 of the lowest paths, and a lower one may exist. Moves between sites and conformers are taken to be faster than the step. One calculator jumped between all these structures, which is the likely cause of any warning on its trajectory's energy.", "known_errors": ["Against 15 barriers of small molecules on Ru, Rh, Ir and NiAl, derived from measurements (three are those of functionals that match molecular beams, one of them RPBE), the mean absolute error was 0.41 eV (46% of the mean size) in rev-vdW-DF2, 0.50 (55%) in r²SCAN+rVV10, 0.35 (39%) in optB88-vdW and 0.16 (18%) in RPBE. On average rev-vdW-DF2 put the 7 from the gas 0.56 eV (77%) too low, the 5 splittings on the surface 0.29 eV (31%) too low and the 3 recombinations 0.28 eV (22%) too high. In rev-vdW-DF2, 29 differences between them of over 0.2 eV (0.87 on average) were 58% off, and 86% had the right sign. So rev-vdW-DF2 missed our pass mark (0.2 eV and 25%, with differences under 50% off and 85% right in sign). RPBE met it. Trends between faces are barely tested. No measured case had a halogen, a precursor or a large ligand, or was on Mo or a silicide.", "A random 162 steps were searched again on PET-MAD alone, about three times as hard and from another seed. In rev-vdW-DF2 its top was over 0.1 eV lower (about 14% of a typical barrier) in 24, and that much higher in 11. Only 10 of the lower ones were converged saddles that lead to the products, and those were at most 0.5 eV lower.", "As a test of the program alone, VASP made r²SCAN+rVV10 single points on the same structures for 1099 steps of smaller fragments without spin. Its barriers differed from our DFT code's by a mean 0.004 eV (0.6% of their mean size), and by at most 0.03."], "outcome": "The top is a saddle that was converged on DFT's forces, with a negative curvature along its mode. DFT relaxations from its two sides gave the structures before and after it. Those could stop at 0.05 eV/Å, so either may be a shelf and no true minimum.", "top_above_the_reactants_eV": {"rev-vdW-DF2": 0.65, "r²SCAN+rVV10": 0.62, "optB88-vdW": 0.7, "RPBE": 0.53, "range": "0.17 eV, 27% of their mean size (0.08 eV without RPBE)"}, "top_above_the_free_molecule_eV": {"rev-vdW-DF2": -0.85, "r²SCAN+rVV10": -1.16, "optB88-vdW": -0.8, "RPBE": 0.25, "range": "1.41 eV, 184% of their mean size (0.36 eV without RPBE)", "signs": "differ, but only by RPBE's"}, "reaction_energy_eV": {"rev-vdW-DF2": -0.19, "r²SCAN+rVV10": -0.32, "optB88-vdW": -0.14, "RPBE": -0.38, "range": "0.24 eV, 93% of their mean size (0.18 eV without RPBE)", "signs": "agree"}, "rates": {"about": "By transition-state theory, at kT/h over the highest in free energy of the top and the two sides, with no tunnelling, diffusion or count of equivalent paths. Where two fragments meet, a constant is per site, and is to be multiplied by both coverages. The adsorbate's atoms vibrate harmonically on a rigid slab, with imaginary modes and those under 50 cm⁻¹ raised to that, which understates the entropy of what is loosely bound.", "°C": [200, 300, 400], "forward": {"rev-vdW-DF2_zero_point_change_to_the_top_eV": -0.15, "rev-vdW-DF2_prefactor_over_the_top_at_300_°C_per_s": "2.5e+13", "log10_rate_constant_per_s": {"rev-vdW-DF2": [8.0, 9.0, 9.7], "r²SCAN+rVV10": [8.3, 9.3, 9.9], "optB88-vdW": [7.5, 8.6, 9.3], "RPBE": [9.3, 10.1, 10.6], "range": [1.8, 1.5, 1.3], "range_without_RPBE": [0.8, 0.7, 0.6]}}, "backward": {"rev-vdW-DF2_zero_point_change_to_the_top_eV": -0.03, "rev-vdW-DF2_prefactor_over_the_top_at_300_°C_per_s": "7.6e+12", "log10_rate_constant_per_s": {"rev-vdW-DF2": [4.2, 5.7, 6.8], "r²SCAN+rVV10": [3.2, 4.9, 6.1], "optB88-vdW": [4.2, 5.8, 6.9], "RPBE": [3.5, 5.2, 6.4], "range": [1.0, 0.9, 0.8], "range_without_RPBE": [1.0, 0.9, 0.8]}}, "from_the_gas": {"about": "Of an ideal gas that is trapped at every collision, and then either leaves or takes this step, on 15 sites a nm².", "collisions_per_site_and_s_at_10_Pa": [9600.0, 8700.0, 8000.0], "log10_chance_per_collision": {"rev-vdW-DF2": [0.0, 0.0, 0.0], "r²SCAN+rVV10": [0.0, 0.0, 0.0], "optB88-vdW": [0.0, 0.0, 0.0], "RPBE": [-7.1, -6.7, -6.4], "range": [7.1, 6.7, 6.4], "range_without_RPBE": [0.0, 0.0, 0.0]}}}, "in_rev-vdW-DF2": {"apart": {"CH3CH(CH3)NCH2*": "C to 1 Si; N to 1 Co and 1 Si", "CH3CH(CH3)NCH*": "C to 1 Co; N to 1 Si", "H*": "H to 1 Co and 1 Si"}, "along_the_path": {"before": {"eV_against_the_top_on_the_structures_mesh": -0.29, "parting_C1–H3_Å": 1.12, "bonded": "C to 1 Co; N to 1 Si"}, "top": {"eV_against_the_top_on_the_structures_mesh": 0.0, "parting_C1–H3_Å": 1.48, "bonded": "C to 1 Co and 1 Si; H to 1 Si; N to 1 Si"}, "after": {"eV_against_the_top_on_the_structures_mesh": -0.59, "parting_C1–H3_Å": 2.65, "bonded": "C to 1 Co and 1 Si; H to 1 Si; N to 1 Si"}}, "at_the_top": {"bonds_to_the_slab_Å": {"C1–Co(s)": [1.98], "C1–Si(s)": [2.41], "H3–Si(s)": [1.65], "N4–Si(s)": [1.8]}, "own_bonds_Å": {"C1–N4": 1.37, "N4–C5": 1.47, "C5–C7": 1.53, "C5–C11": 1.52}, "bader_charge_e": -1.09, "bader_charges_e": {"C1": 0.21, "N4": -1.39, "C5": 0.35, "C7": 0.02, "C11": 0.02}, "work_function_eV": {"clean": 5.15, "with_it": 4.34}, "d_band_centre_of_the_bonded_atoms_when_clean_eV": -1.26, "largest_move_of_a_slab_atom_Å": 0.11, "wavenumbers_cm-1": "871i 50 64 96 154 177 234 261 307 344 400 466 489 607 786 847 902 917 938 1078 1104 1134 1149 1215 1253 1297 1322 1348 1369 1426 1431 1444 1450 1550 2890 2899 2933 2938 3000 3007 3014 3026", "structure_Å": "C1 0.00 0.00 1.31; H2 -0.39 -0.69 2.08; H3 1.34 -0.57 1.53; N4 -0.01 1.33 1.64; C5 0.14 1.83 3.01; H6 -0.38 1.10 3.67; C7 1.62 1.88 3.41; H8 1.72 2.16 4.46; H9 2.11 0.91 3.26; H10 2.15 2.62 2.79; C11 -0.53 3.19 3.14; H12 -0.05 3.93 2.47; H13 -0.43 3.57 4.17; H14 -1.60 3.14 2.89; Co(s) -0.29 -0.15 -0.64; Si(s) 1.67 -1.17 0.02; Si(s) -0.24 2.12 0.04"}}, "notes": ["No barrier was sought between the gas and its adsorbed state."], "run_times": ["a search for a fragment's poses with the learned potential PET-MAD (122 atoms): 1,751 s on 16 vCPUs (AMD EPYC).", "a search for a step's saddles with the learned potential PET-MAD (122 atoms): 2,246 s on 16 vCPUs (AMD EPYC).", "rev-vdW-DF2 search for a saddle and its ends in our DFT code, with the learned potential PET-MAD choosing the steps, 2 runs (122 atoms): 353 to 689 s each on 16 vCPUs (AMD EPYC).", "rev-vdW-DF2 relaxation of a slab in our DFT code (108 atoms): 32 s on 16 vCPUs (AMD EPYC).", "rev-vdW-DF2 single point on a slab in our DFT code, with a search for lower electronic states, 3 runs (108 to 122 atoms): 19 to 304 s each on 16 vCPUs (AMD EPYC).", "r²SCAN+rVV10 single point on a slab in our DFT code, with a search for lower electronic states, 2 runs (108 to 122 atoms): 115 to 133 s each on 16 vCPUs (AMD EPYC).", "optB88-vdW single point on a slab in our DFT code, with a search for lower electronic states, 2 runs (108 to 122 atoms): 45 to 61 s each on 16 vCPUs (AMD EPYC).", "RPBE single point on a slab in our DFT code, with a search for lower electronic states, 2 runs (108 to 122 atoms): 34 to 40 s each on 16 vCPUs (AMD EPYC).", "searches for saddles and their ends with a learned potential, and not DFT (122 atoms): 18 s on one shared H100.", "rev-vdW-DF2 force constants of an adsorbate by finite differences in our DFT code, 3 runs (122 atoms): 395 to 678 s each on 16 vCPUs (AMD EPYC)."]}